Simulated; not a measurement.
{"formula": "YNiO3", "space_group": "Pnma", "property": "a calculation that gave no result", "of": {"calculation": "a search for hops in a learned potential", "settings": {"ion": "O", "by": "interstitial"}}, "method": {"name": "a search for hops in a learned potential, for the crystal as relaxed in r²SCAN+U (U = 2.4 eV on Ni)", "program": "UPET 0.3.1, and the DFT code"}, "notes": ["The remaining notes are on the crystal's structure and ground state.", "r²SCAN+U can choose the wrong magnetic order, or give one to a crystal that really has none."], "caution": "The crystal's structure or ground state is in some doubt; see the notes after the results.", "structure": {"cell": {"a": 5.532, "b": 7.405, "c": 5.182}, "sites": [["Y", "4c", 0.0742, 0.25, 0.4807], ["Ni", "4a", 0, 0, 0], ["O", "4c", 0.4717, 0.25, 0.5997], ["O", "8d", 0.1953, 0.5501, 0.6966]], "relaxed_in": "r²SCAN+U (U = 2.4 eV on Ni)", "starting_structure": "a calculated one from the Materials Project"}, "ground_state": {"method": "r²SCAN+U", "program": "dft", "energy_above_hull_meV_per_atom": 0, "magnetic_order": "ferromagnetic"}, "notes_on_the_results": {"notes": ["No barrier is given for interstitial O, since the search in the learned potential failed to reach the saddle of a hop that may decide the barrier. So DFT had no sound path to calculate. The search ran in the learned potential PET-OMat, in a supercell of 80 atoms that repeats every 10.4 Å, with the crystal's lattice held. The interstitial and its saddles were then relaxed again in a cell of 320 atoms (15.2 Å), whose energies are given. The interstitial can rest in several forms. Form A is at (0.21, 0.12, 0.14), with 1 Ni at 1.83 Å and 1 O at 1.39 Å. Form B, which is 0.10 eV higher, is at (0.30, 0.03, 0.05), with 1 Ni at 1.85 Å and 1 O at 1.39 Å. Form C, which is 0.23 eV higher, is at (0.10, 0.20, 0.88), with 1 Ni at 1.84 Å and 1 O at 1.40 Å. Form D, which is 0.38 eV higher, is at (0.16, 0.75, 0.26), with 2 Y at 2.16 to 2.20 Å and 1 O at 1.42 Å. Energies are counted from the interstitial's lowest form. The interstitial's lowest hops are one from form C to form D, in which 2 atoms move together, by 1.11 and 0.83 Å, with its saddle at 0.42 eV; one from form A to form B, in which 2 atoms move together, by 0.81 and 0.78 Å, at 0.58 eV; one from form B to form D, in which 2 atoms move, but not in step, by 2.58 and 1.11 Å, at 0.61 eV; one from form B to form C, in which 2 atoms move together, by 2.25 and 2.01 Å, at 1.08 eV; one from form A to form B, in which 2 atoms move together, by 2.01 and 0.81 Å, at 1.17 eV. Of 40 candidate hops, 12 were followed to a saddle. As the potential relaxes them, without DFT, the hops that it followed to a saddle cross the crystal in the bc plane at 1.08 eV, which is at best an upper limit. That figure doesn't count as a value. Halfway along, and roughly relaxed by the potential in the smaller cell, one hop whose saddle wasn't reached lies at 0.09 eV (though its saddle is probably over 0.26). The search broke down there, so that is no result. Its band had its highest image at 19.71 eV when given up, which is no result either. Every barrier, place, length and energy here, but the perfect crystal's, comes from structures that the learned potential relaxed and DFT didn't. Fixed settings of the search for hops, unless a run says otherwise: BFGS relaxes the defect's forms to 0.015 eV/Å or for 150 steps, whichever comes first. Each hop is first relaxed halfway along, in up to 5 of the roomiest ways past the atoms in between. Only hops that may bear on a barrier, and a few more, get a band, by one of those ways. Another way gets one only if its middle lies below that band's top, so a lower way can be missed. A band starts with 5 to 9 images between its ends, and has springs of 1 eV/Å² and the improved tangent. FIRE moves it to 0.3 eV/Å or for 25 steps, and then, with its top image climbing and looser limits for the others, to 0.04 eV/Å or for 80 steps. A band that passes a resting place is split there. A top image that hasn't settled is then moved on its own, by BFGS. A hop is given up if its ends relax to other places, if over 0.12 eV/Å is left on its top image, or if an atom jumps over 2.2 Å between images. In a larger cell BFGS relaxes each form and saddle to 0.01 eV/Å or for 110 steps, with a saddle kept from moving along its band. Any band still running 120 minutes into the search is stopped, and so is any relaxation at 180 minutes. Within one search, any second potential only recalculates the energies, with no atom moved, and its figures aren't given here.", "The remaining notes are on the crystal's structure and ground state.", "The crystal comes out as a metal with its U, which suits insulators: a U favours moments, and an order of charges or orbitals that would open a gap can be missed."]}, "run_times": {"this_calculation": ["The learned potential PET-OMat, relaxations and nudged elastic bands for an interstitial's hops, then single points of the smaller cell in MACE-MPA-0 (81 atoms, at least 12 paths, minima and saddles relaxed again with 321 atoms): 77 min on 16 vCPUs (AMD EPYC)."]}}